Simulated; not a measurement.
{"formula": "CuOsCl6", "space_group": "C2/m", "property": "effective masses", "method": {"name": "r²SCAN+rVV10 without spin–orbit coupling or phonons, as the bare bands' conductivity masses, averaged over each edge's carriers at 300 K", "program": "The DFT code and BoltzTraP2 26.3.1"}, "notes": ["A carrier's mass is the harmonic mean over directions.", "The distance to the next band is the least at one k-point, among the states within 0.1 eV of the edge.", "The masses are averaged over magnetic domains.", "Spin–orbit coupling on its heavy atoms can change the masses markedly.", "The moments are held in their order, which a real crystal may have lost at 300 K. Another order, even of nearly the same energy, can halve or double a heavy mass.", "Values are capped at 50 mₑ. A heavier mass is only rough, and the interpolation's noise can make it far too light.", "The remaining notes are on the crystal's structure and ground state.", "r²SCAN binds monovalent Cu in halides too weakly against divalent Cu and the metal, by 0.3 to 0.5 eV for each Cu atom in our tests against measurement. So it makes the real CuCl, CuBr and CuI unstable, and halides with less Cu too stable.", "Without a U, the gap in r²SCAN+rVV10 of a compound with moments on an open d shell can be several times too narrow.", "The magnetic orders were compared without spin–orbit coupling, which is strong on Os, and can change which is lowest.", "r²SCAN+rVV10 can choose the wrong magnetic order, or give one to a crystal that really has none."], "caution": "Some of these results are doubtful; see the notes after them.", "values": {"electron_mass_mₑ": 3.0, "electron_masses_by_direction_mₑ": {"along c": 1.1, "along b": 15, "normal to the bc plane": "over 50"}, "electron_density_of_states_mass_mₑ": 6.7, "effective_density_of_conduction_states_at_300_K_per_cm3": 4.3e+20, "distance_to_the_next_conduction_band_of_its_spin_eV": 0.61, "hole_mass_mₑ": 2.5, "hole_masses_by_direction_mₑ": {"along c": 0.85, "along b": "over 50", "normal to the bc plane": "over 50"}, "hole_density_of_states_mass_mₑ": 8.4, "effective_density_of_valence_states_at_300_K_per_cm3": 6.2e+20, "distance_to_the_next_valence_band_of_its_spin_eV": 0.38}, "structure": {"cell": {"a": 6.199, "b": 10.271, "c": 6.85, "beta": 123.39}, "sites": [["Cu", "2a", 0, 0, 0], ["Os", "2c", 0, 0, 0.5], ["Cl", "4i", 0.439, 0, 0.7206], ["Cl", "8j", -0.0025, 0.1525, 0.7574]], "relaxed_in": "r²SCAN+rVV10", "starting_structure": "a calculated one from the Alexandria database"}, "ground_state": {"method": "r²SCAN+rVV10", "program": "dft", "energy_above_hull_meV_per_atom": 12, "magnetic_order": "antiferromagnetic"}, "notes_on_the_results": {"notes": ["Electrons: 1.11 mₑ along c, 14.6 along b and 55 normal to the bc plane, with a harmonic mean of 3.04. Their density-of-states mass, with all bands and valleys, is 6.69 mₑ. At the edge's own wavevector, the next band of its spin lies 0.70 eV higher. Among the states within 0.1 eV of the edge, that vertical distance falls to about 0.61 eV.", "Holes: 0.85 mₑ along c, 95 along b and 150 normal to the bc plane, with a harmonic mean of 2.52. Their density-of-states mass, with all bands and valleys, is 8.44 mₑ. At the edge's own wavevector, the next band of its spin lies 0.53 eV lower. Among the states within 0.1 eV of the edge, that vertical distance falls to about 0.38 eV.", "The gap of these bands, 0.19 eV, is well under HSE06's, 1.76, but HSE06 can overstate the gaps of such compounds, so either may be the nearer.", "The magnetic cell is twice as large as the crystal's primitive cell. That folds the bands, so the next band can be the same one, brought from another wavevector."], "on_the_method": {"known_error": "We have no test on magnets or on bands as narrow as its electrons', whose masses depend strongly on the functional, and whose real carriers often hop as small polarons."}}, "run_times": {"this_property": ["r²SCAN+rVV10 single point with band energies, 6 runs (16 atoms, 108 k-points, spin-polarised): from 14 s (bands at 2 k-points) to 61 s (bands at 320 k-points) on 16 vCPUs, summing to 3.7 min.", "BoltzTraP2, band interpolation and Boltzmann transport (16 atoms, 8 bands, 607 irreducible k-points): 6 s on 4 vCPUs (AMD EPYC).", "Together these used 60 vCPU-minutes."]}}